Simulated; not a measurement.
{"formula": "BaZnO2", "space_group": "Cmcm", "property": "band gap under pressure", "method": {"name": "r²SCAN, from cells of slightly less and more volume with the shape and atoms relaxed, at 0 K", "program": "dft", "known_error": "In our tests of r²SCAN on nine mostly stiff crystals without moments, the gap's dE/d ln V was on average 1.0 eV from the measured one and its dE/dP 7 meV per GPa, though a soft crystal's error per GPa can be many times that."}, "notes": ["The remaining notes are on the crystal's structure and ground state.", "The gap in r²SCAN is typically 20 to 30% too narrow, by our tests."], "caution": "The crystal's structure or ground state is in some doubt; see the notes after the results.", "values": {"gap_slope_with_pressure_meV_per_GPa": 39.0, "gap_slope_with_log_volume_eV": -3.91, "least_direct_gap_slope_with_log_volume_eV": -4.01, "hydrostatic_bulk_modulus_GPa": 100}, "structure": {"cell": {"a": 3.478, "b": 11.986, "c": 5.945}, "sites": [["Ba", "4c", 0, 0.3728, 0.25], ["Zn", "4c", 0, 0.1073, 0.25], ["O", "4a", 0, 0, 0], ["O", "4c", 0, 0.691, 0.25]], "relaxed_in": "r²SCAN", "starting_structure": "a calculated one from the Alexandria database"}, "ground_state": {"method": "r²SCAN", "program": "dft", "energy_above_hull_meV_per_atom": 6, "band_gap_eV": 2.82, "magnetic_order": "none"}, "notes_on_the_results": {"notes": ["With 2% less and more volume (steps of 0.02 in ln V), and the shape and atoms relaxed, the pressure changes by +2.10 and −1.92 GPa, which is a bulk modulus of 100 GPa. Each 1% of volume changes a by 0.31%, b by 0.28% and c by 0.41%.", "The r²SCAN gap changes by +76 meV when squeezed and by −80 meV when stretched, so dE/d ln V is −3.91 eV and dE/dP is 39.0 meV per GPa.", "The least direct gap changes by +80 meV when squeezed and by −80 meV when stretched, so its dE/d ln V is −4.01 eV and its dE/dP is 40.0 meV per GPa.", "The remaining notes are on the crystal's structure and ground state.", "The crystal lies 6 meV per atom above another structure of this formula, a measured one (COD 1540010) in space group P3_121."]}, "run_times": {"this_property": ["r²SCAN relaxation in a fixed cell, 6 runs (8 atoms, 384 k-points): from 7 s to 16 s (both of those: 5 steps) on 16 vCPUs (AMD EPYC), summing to 56 s.", "r²SCAN single point with band energies, 3 runs (8 atoms, 80 k-points, bands at 48 k-points): 9 to 11 s each on 4 vCPUs (AMD EPYC), summing to 30 s.", "Together these used 17 vCPU-minutes."]}}